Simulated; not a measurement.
{"formula": "BaTiO3", "space_group": "Pm-3m", "property": "elastic stiffness", "method": {"name": "r²SCAN, from the stresses under strains of about 1% with the atoms relaxed, at 0 K", "program": "dft", "known_error": "In our tests of r²SCAN on semiconductors and insulators without moments, the bulk modulus was typically 6% from the measured one (167 crystals), and the shear modulus 4%, mostly too high (57)."}, "notes": ["The constants are the independent ones, in Voigt's notation.", "The first three moduli are a polycrystal's, as Hill's means of Reuss's and Voigt's bounds, and they give the sound speeds and the Debye temperature. The hydrostatic bulk modulus is a single crystal's, in the limit of zero pressure. The minimum conductivity is Cahill's estimate of what vibrations alone would carry in the same solid fully disordered, at high temperature, and isn't the crystal's.", "An elastically stable crystal can still have unstable vibrations.", "The remaining notes are on the crystal's structure and ground state.", "A measured crystal that otherwise matches it is reported with a distortion to a lower symmetry, which the calculated one lacks.", "The crystal lies 9 meV per atom above another structure of this formula, a measured one (COD 9016624) in space group R3m.", "A real form can lie above another if it is made at high pressure or temperature. DFT can also misrank two forms, as r²SCAN puts rutile above anatase, and hcp Co above bcc.", "The gap in r²SCAN is typically 20 to 30% too narrow, by our tests."], "structure": {"cell": {"a": 3.994}, "sites": [["Ba", "1a", 0, 0, 0], ["Ti", "1b", 0.5, 0.5, 0.5], ["O", "3c", 0, 0.5, 0.5]], "relaxed_in": "r²SCAN", "starting_structure": "a calculated one from the Materials Project"}, "values": {"bulk_modulus_GPa": 181, "shear_modulus_GPa": 119, "young_modulus_GPa": 293, "poisson_ratio": 0.23, "elastically_stable": true, "elastic_constants_GPa": {"C11": 315, "C12": 114, "C44": 133}, "density_g_per_cm3": 6.08, "hydrostatic_bulk_modulus_GPa": 181, "bulk_modulus_bounds_GPa": [181, 181], "shear_modulus_bounds_GPa": [118, 120], "universal_anisotropy_index": 0.09, "bulk_over_shear_modulus": 1.52, "young_moduli_along_x_y_z_GPa": [255, 255, 255], "linear_compressibilities_along_x_y_z_per_TPa": [1.84, 1.84, 1.84], "longitudinal_sound_speed_km_per_s": 7.48, "transverse_sound_speed_km_per_s": 4.42, "mean_sound_speed_km_per_s": 4.9, "debye_temperature_K": 625, "minimum_lattice_thermal_conductivity_W_per_m_K": 1.7}, "measured": ["The measured isotropic Poisson's ratio is 0.31, on a polycrystal, for the crystal whose published structure has space group P4mm (quoted by Ogawa, Ferroelectric Materials – Synthesis and Characterization, 2015).", "Measured: C11 214 GPa (cubic).", "Measured: C12 140 GPa (cubic).", "Measured: C44 108 GPa (cubic, single crystal, paraelectric phase).", "Measured on BaTiO3 (P4mm): Poisson's ratio 0.34 (296 K).", "Measured on BaTiO3 (tetragonal, P4mm): Poisson's ratio 0.332 (polycrystal, 293 K, isotropic average from single-crystal data).", "Measured on BaTiO3 (P4mm): Poisson's ratio 0.34 (ceramic, 298 K, about 99% dense, ultrasonic).", "Measured: Young's modulus 120 GPa (cubic, ceramic, above Tc).", "Measured: bulk modulus 200 GPa (cubic perovskite).", "Measured: density 6.02 g/cm³ (cubic).", "Measured: density 6 g/cm³ (cubic perovskite, approximate).", "Measured on BaTiO3 (P4mm): longitudinal speed of sound 5.5 km/s (sample density 5.6 g/cm3).", "Measured on BaTiO3 (P4mm): longitudinal speed of sound 5.65 km/s (293 K, sample density 5.5 g/cm3).", "Measured on BaTiO3 (P4mm): longitudinal speed of sound 5.47 km/s (ceramic, poled, along poling axis).", "Measured on BaTiO3 (tetragonal, P4mm): shear modulus 67 GPa (293 K, polycrystal average from single-crystal data).", "Measured on BaTiO3 (P4mm): shear modulus 37 GPa (298 K).", "Measured on BaTiO3 (P4mm): shear modulus 38 GPa (ceramic, 298 K, about 99% dense, ultrasonic).", "Measured on BaTiO3 (P4mm): transverse speed of sound 3.03 km/s (density 5.5 g/cm3).", "Measured on BaTiO3 (P4mm): transverse speed of sound 3.03 km/s (293 K, sample density 5.5 g/cm3).", "Measured on BaTiO3 (P4mm): transverse speed of sound 3.16 km/s (ceramic, poled, 90° cut to poling axis)."], "ground_state": {"method": "r²SCAN", "program": "dft", "energy_above_hull_meV_per_atom": 9, "magnetic_order": "none"}, "run_times": {"this_property": ["r²SCAN relaxation in a fixed cell for the elastic constants, 2 runs (5 atoms, 250 k-points, 1 step): 4 to 5 s each on 4 vCPUs."]}}